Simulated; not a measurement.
{"formula": "P2Te2O9", "space_group": "Cc", "property": "point defect", "of": {"defect": "Nb on Te's site", "site": ["Te", "4a", 0.256, 0.2104, 0.2947]}, "method": {"name": "r²SCAN supercell at one k-point, searched from several starting structures in PBEsol, corrected for its size, and set against HSE06's band edges", "program": "VASP 6.6.1, with our DFT code for the band edges and the permittivity, and pydefect 0.10.1 for the correction", "known_error": "Twenty donors' levels were 0.15 eV from measured ones on average, but the seven deeper than 0.1 eV were 0.4 off and the worst 1.4; formation energies were 0.5 eV off for Schottky and Frenkel pairs, nearly all in halides, and a like calculation of neutral oxygen vacancies was 0.8 eV off."}, "notes": ["The band edges are HSE06's, by our DFT code, 5.1 eV apart. Aligned by the mean electrostatic potential, HSE06's valence-band top lies 0.60 eV below r²SCAN's, and its conduction-band bottom 0.32 eV above r²SCAN's, whose gap is 4.15 eV with the supercell's settings. These values leave out spin–orbit coupling, which narrows the ground state's gap by 0.14 eV. Unless it is said below, a deep level stays put while those edges move, so its depth changes by that edge's shift.", "Each charge's spin was chosen at a k-point that splits degenerate levels, and in PBEsol unless another came close there, so a higher one may be the true one. Only the nearest neighbours are listed, so longer bonds may be left out.", "The remaining notes are on the crystal's structure and ground state.", "The gap in r²SCAN is typically 20 to 30% too narrow, by our tests.", "With spin–orbit coupling a gap in r²SCAN is usually too narrow, so it needn't be nearer the real one than the gap without."], "caution": "Some of these results are doubtful; see the notes after them.", "values": {"stable_charges": null, "transition_levels": null}, "structure": {"cell": {"a": 5.373, "b": 13.675, "c": 9.606, "beta": 103.4}, "sites": [["P", "4a", 0, 0.0971, 0], ["P", "4a", 0.0588, 0.1832, 0.5913], ["Te", "4a", 0.0252, 0.4697, 0.0574], ["Te", "4a", 0.256, 0.2104, 0.2947], ["O", "4a", 0.0051, 0.2039, 0.9519], ["O", "4a", 0.0103, 0.1909, 0.4268], ["O", "4a", 0.0411, 0.2831, 0.6618], ["O", "4a", 0.0736, 0.0934, 0.1651], ["O", "4a", 0.1932, 0.0352, 0.9415], ["O", "4a", 0.2297, 0.4455, 0.4416], ["O", "4a", 0.3296, 0.1407, 0.6469], ["O", "4a", 0.3566, 0.3842, 0.1314], ["O", "4a", 0.4754, 0.1082, 0.3872]], "relaxed_in": "r²SCAN", "starting_structure": "a measured one from the Crystallography Open Database"}, "ground_state": {"method": "r²SCAN", "program": "our DFT code", "energy_above_hull_meV_per_atom": 0, "magnetic_order": "none"}, "notes_on_the_results": {"notes": ["Charges from +1 to −3 were calculated, in a supercell of 78 atoms whose images lie 10.6 Å apart. There, at one mean-value k-point, away from Γ, VASP relaxed 19 defect structures with PBEsol, and then, with r²SCAN, the best at each charge that the defect held. A relaxation stops, often at its first step in the second functional, once it is predicted to gain under 4 meV more in the first or 8 meV in the second, and that gain is counted. One that runs out of steps may have up to 50 meV left. The size correction (after Kumagai and Oba) uses a static permittivity of 12.9 to 19.0 by axis. Of two sites it is on the one that is lowest at a charge of +1, by 0.13 eV in PBEsol. Its other charges were started only there, and on another site its levels may differ.", "The defect's levels aren't settled, since at a charge of −3 the whole cell rearranged. Started from the same rearrangement, the perfect supercell gains nothing that matters in PBEsol, so the rearrangement is the defect's own, and reaches too far for this cell.", "The study goes on without counting those runs of the defect, so none of the numbers below is settled. As the Fermi level rises through the gap, the defect's charge goes from +1 to 0, then −1, then −2, then −3. (+1/0) lies 3.07 eV above the valence-band top and 2.00 eV below the conduction-band bottom. (0/−1) lies 3.38 eV above the valence-band top and 1.69 eV below the conduction-band bottom. (−1/−2) lies 4.08 eV above the valence-band top and 0.99 eV below the conduction-band bottom. (−2/−3) lies 4.37 eV above the valence-band top and 0.70 eV below the conduction-band bottom. A missing state could only deepen the donor level.", "At a charge of +1, it has 5 O at 1.81 to 2.03 Å, where Te had 5 O at 1.91 to 2.21 Å, and lies 0.3 Å off the site. At a charge of 0, with one unpaired electron and 88% of the atoms' spin on one Nb, it has 5 O at 1.93 to 2.15 Å, where Te had 5 O at 1.91 to 2.21 Å. At a charge of −1, it has 5 O at 1.77 to 2.11 Å, where Te had 5 O at 1.91 to 2.21 Å, and lies 0.8 Å off the site, and one O atom has moved 1.4 Å off its site. At a charge of −2, with one unpaired electron and 91% of the atoms' spin on one Nb, it has 5 O at 1.89 to 2.14 Å, where Te had 5 O at 1.91 to 2.21 Å, and lies 0.8 Å off the site, and one O atom has moved 1.6 Å off its site. At a charge of −3, it has 6 O at 1.91 to 2.06 Å, where Te had 5 O at 1.91 to 2.21 Å, and lies 0.3 Å off the site, and 2 O atoms have moved 1.3 to 1.4 Å towards the defect's site.", "Formation energy, not settled: 1.95 eV with the Fermi level in mid-gap (−0.59 eV at the valence-band top and −0.89 eV at the conduction-band bottom), under the conditions of growth that favour the defect most, with chemical potentials, counted from the elements at 0 K, of −6.55 eV for Nb and 0.00 eV for Te, in equilibrium with elemental Te, solid Nb₅O₂(PO₄)₇ and solid NbO(PO₄) from the Materials Project. Where the energy is below zero, the defect would form until it had moved the Fermi level.", "At a charge of 0 the defect can capture a hole from the valence-band top, which frees 3.07 eV. Its luminescence isn't settled, since its levels aren't, so these numbers are only for information. The atoms then move, by 3.0 amu^½ Å in mass-weighted distance, and give 1.11 eV to phonons, so the emission peaks at 1.96 eV. Of that relaxation, 0.39 eV is the correction for the cell's size, mostly for the ions' polarisation beyond it. The motion and its forces are only those within the cell. By the forces that set off that motion, the phonons' mean energy is 91 meV, and so the Huang–Rhys factor is 12. That makes the band 0.75 eV wide at half its height in the cold, and 0.77 eV at 300 K. The two states' parabolas cross 0.86 eV up, which is the classical barrier to capture without light. Any error in HSE06's gap passes into these energies.", "At a charge of −3 at least one starting structure didn't settle, or rearranged the whole cell, and is left out. Where Nb has a partly filled d or f shell, its levels are less sure, since r²SCAN misplaces such a shell.", "These further numbers aren't settled. Another state at a charge of −3 isn't counted, since the whole cell rearranged. If it is counted, then by r²SCAN's own states, at +1, 0, −1, −2 and −3, (−1/−3) lies 1.09 eV below the conduction-band bottom."]}, "run_times": {"this_property": ["Our DFT code, r²SCAN single point (26 atoms, 30 k-points): 17 s on 4 vCPUs (AMD EPYC).", "Our DFT code, HSE06 single point with band energies (26 atoms, 20 k-points, bands at 2 k-points): 90 s on 16 vCPUs (AMD EPYC).", "Our DFT code, r²SCAN single point with band energies (26 atoms, 75 k-points, bands at 4 k-points): 15 s on 16 vCPUs (AMD EPYC).", "Our DFT code, r²SCAN DFPT Γ-point phonons, permittivity and Born charges with their ground state (26 atoms, 30 k-points, further k-points of its own for the field's response): 74 s on 16 vCPUs (AMD EPYC).", "pydefect, finite-size charge corrections, 24 runs: 2 to 3 s each on 4 vCPUs, summing to 58 s.", "Its runs, timed or not, include those on the perfect crystal, and any on an element, but not those behind its hull of competing phases."]}}